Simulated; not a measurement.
{"title": "The residual resistivity of TiSi2 (C54) with Cl on sites of Si, 11.9 for each 100 of all its sites, which is 18% of its Si sites", "composition, at.%": {"Ti": 33.3, "Si": 54.8, "Cl": 11.9}, "the perfect crystal": "TiSi2 (C54), Fddd (70)", "series": ["The residual resistivity of TiSi2 (C54) with Cl on sites of Si", "The residual resistivity of TiSi2 (C54) with defects, about 12 for each 100 of all the crystal's sites", "The residual resistivity of silicides with Cl on sites of Si, about 12 for each 100 of all the crystal's sites"], "method": "The Kubo–Greenwood formula, summed by our own script on the levels and velocities of plane-wave PAW DFT in VASP 6.6.1, in r²SCAN, PBEsol and LDA, all on structures that PBEsol relaxed at 400 eV on 2×2×2 k-points. Each method has one self-consistent run on each cell, on 8 other inequivalent k-points, at 400 eV, with a Gaussian smearing of 0.1 eV and the PBE PAW datasets Si, Cl and Ti_pv. The runs have no spin, and no moments were tried. A periodic cell conducts perfectly by itself, so each one's conductivity, as a mean over directions, was summed with an added scattering rate η of 0.1 to 0.5 eV (a Lorentzian's half width), and fitted to 1/(ρ + aη) + cη. The result is the cells' mean ρ, and the extrapolation is our own. The atoms are at rest, so it leaves out phonons, as well as grain boundaries, surfaces, spin–orbit coupling and localisation beyond the cell.", "structures found by": "Three supercells of different shapes each had 70 Ti and 140 Si sites. In each, 25 random Si atoms were replaced by Cl. Each cell was shaken and relaxed on the learned potential PET-MAD, and PBEsol then relaxed its atoms and its cell. The disorder is frozen in, and wasn't annealed. We didn't calculate whether the crystal would hold so much, or would hold it in this form, so a real film may instead have other defects, clusters or a second phase.", "our tests": "We compared about 680 of our results with about 3 defects for each 100 sites, in PBEsol, with the dilute limit by another method and program, which they needn't match exactly. In hosts with ample carriers, about 530 defects with no spin gave a median of 0.99 times that limit, with four fifths between 0.78 and 1.22 times, and all between 0.3 and 2.5. Another 70 weak scatterers, whose limit is under 5 µΩ·cm, gave 0.8 to 2.3 times, and 34 that were run with spin 0.2 to 1.9. In semimetals and other hosts with few carriers, 46 gave 0.1 to 3.3 times. That leaves out the cases that we call unresolved and ten whose guests lay in another place, and no larger amount was compared. The functionals share these errors, so their spread is no bound on them.", "lab check": "This method narrowly passed its lab check on crystals. r²SCAN (or PBEsol, for three with moments) was off by a factor of 1.32 on average, where our limit for passing is 1.35, against the measured residual resistivities of 21 crystals with 2 to 26% of vacancies or solutes. It gave 0.6 to 1.3 times the measured value, but 3.5 times for one nitride whose perfect crystal is unstable. It put in the right order all ten pairs that differ only in amount, and whose measured values differ by over 20%. None had interstitials or exchanged atoms, and none was of NiAl, TiN, Ru, Mo, Rh or Ir.", "results": {"r²SCAN": {"the residual resistivity, in µΩ·cm": 174, "the same from each cell alone, µΩ·cm": [177, 173, 173], "the same from η of 0.2 to 0.6 eV, µΩ·cm": 174, "the same for the perfect crystal, which should give zero, µΩ·cm": 1.1, "states at the Fermi level, per eV and atom": 0.4, "the perfect crystal's states there": 0.36}, "PBEsol": {"the residual resistivity, in µΩ·cm": 165, "the same from each cell alone, µΩ·cm": [166, 166, 163], "the same from η of 0.2 to 0.6 eV, µΩ·cm": 165, "the same for the perfect crystal, which should give zero, µΩ·cm": 1.4, "states at the Fermi level, per eV and atom": 0.44, "the perfect crystal's states there": 0.39}, "LDA": {"the residual resistivity, in µΩ·cm": 165, "the same from each cell alone, µΩ·cm": [166, 166, 164], "the same from η of 0.2 to 0.6 eV, µΩ·cm": 165, "the same for the perfect crystal, which should give zero, µΩ·cm": 1.4, "states at the Fermi level, per eV and atom": 0.44, "the perfect crystal's states there": 0.4}}, "the methods' range, as % of their mean": 5, "the resistivity over the number of defects for each 100 of all the sites, µΩ·cm": {"r²SCAN": 15, "PBEsol": 14, "LDA": 14}, "each element's rough share of the states at the Fermi level within the atoms' spheres, in r²SCAN, %": {"Ti": 79, "Si": 17, "Cl": 5}, "the relaxed cells, in PBEsol": {"density, g/cm³": 4.1, "the perfect crystal's density, g/cm³": 4.18, "swelling over the perfect crystal with as many sites, % by volume (unsure by 0.5 points or more)": 4.6, "the largest principal strain of any cell against the perfect crystal, at equal volumes, % (unsure by up to 2 points)": 2.0, "rms move of the atoms from their sites, Å": 0.21, "shortest and typical distance from an atom of the first element to the nearest of the second, Å": {"Cl–Cl": [2.71, 2.87], "Cl–Ti": [2.3, 2.45], "Cl–Si": [2.41, 2.71], "Ti–Ti": [2.92, 3.12], "Ti–Si": [2.43, 2.55], "Si–Si": [2.27, 2.46]}}, "the first cell": {"vectors, Å": [[-4.807, -12.453, 4.32], [4.777, 4.181, 13.01], [-11.909, 8.271, 4.353]], "atoms, Å": [["Si", -15.55, -3.46, 10.84], ["Si", -3.73, -9.14, 6.56], ["Si", -14.35, -2.92, 12.97], ["Si", -2.44, -5.37, 8.72], ["Si", -3.67, -3.46, 6.43], ["Si", -3.71, -0.82, 6.52], ["Si", -2.61, -2.79, 8.5], ["Si", -2.37, 2.89, 8.68], ["Si", -1.19, 3.49, 6.49], ["Si", 0.09, 1.4, 8.88], ["Si", -4.77, -5.64, 12.98], ["Si", -3.69, -4.83, 10.84], ["Si", -2.25, -6.96, 13.14], ["Si", -2.35, -1.21, 13.04], ["Si", -1.18, -0.58, 10.93], ["Si", -0.03, -2.88, 13.17], ["Si", 0.1, 2.83, 12.92], ["Si", 1.11, 0.74, 10.92], ["Si", 1.27, 3.48, 10.82], ["Si", 2.34, 1.45, 12.98], ["Si", -2.27, -5.5, 17.15], ["Si", -1.11, -7.51, 15.16], ["Si", -1.13, -4.88, 15.12], ["Si", -4.75, -10.97, 4.32], ["Si", -4.93, -5.56, 4.54], ["Si", 1.15, -3.48, 15.18], ["Si", -2.46, -7.0, 4.18], ["Si", -2.46, -1.35, 4.38], ["Si", -1.19, -3.33, 2.06], ["Si", -1.29, -0.73, 2.31], ["Si", -12.01, 5.47, 8.48], ["Si", -4.84, -9.68, 8.7], ["Si", -6.01, 0.65, 6.53], ["Si", -4.77, 1.33, 8.48], ["Si", -3.45, 4.8, 6.49], ["Si", -2.27, 5.44, 8.65], ["Si", -7.19, -1.23, 12.97], ["Si", -5.91, -3.32, 10.66], ["Si", -5.99, -0.81, 10.87], ["Si", -4.69, 2.93, 13.03], ["Si", -3.54, 3.62, 10.81], ["Si", -2.28, 1.42, 13.2], ["Si", -2.35, 6.98, 12.96], ["Si", -1.13, 4.9, 10.83], ["Si", -5.95, -4.95, 15.16], ["Si", 0.03, 5.51, 12.98], ["Si", -4.81, -1.35, 17.3], ["Si", -3.46, -3.5, 15.31], ["Si", -3.55, -0.88, 15.16], ["Si", -2.4, -2.81, 17.36], ["Si", -1.24, 0.8, 15.25], ["Si", -0.97, 3.39, 14.99], ["Si", -4.78, -2.88, 4.33], ["Si", -4.78, 2.73, 4.39], ["Si", -3.58, 0.61, 2.09], ["Si", -2.45, 1.28, 4.15], ["Si", -7.1, -5.56, 8.47], ["Si", -5.92, -7.52, 6.47], ["Si", -6.05, -4.78, 6.48], ["Si", -4.85, -7.01, 8.55], ["Si", -4.86, -1.29, 8.69], ["Si", -8.5, 4.88, 6.69], ["Si", -13.13, -4.92, 10.77], ["Si", -7.36, 5.5, 8.75], ["Si", -11.93, -1.4, 13.04], ["Si", -10.81, -3.4, 10.83], ["Si", -10.77, -0.92, 10.87], ["Si", -9.56, -2.72, 13.03], ["Si", -9.58, 2.92, 13.12], ["Si", -8.5, 3.67, 11.08], ["Si", -7.15, 1.43, 12.95], ["Si", -6.99, 6.66, 12.85], ["Si", -5.99, 4.9, 10.83], ["Si", -6.04, 7.54, 10.88], ["Si", -4.74, 5.48, 12.87], ["Si", -9.39, -1.27, 17.27], ["Si", -8.34, -3.47, 15.14], ["Si", -8.31, -0.91, 15.11], ["Si", -7.14, -2.88, 17.3], ["Si", -6.99, 2.78, 17.22], ["Si", -5.94, 3.53, 15.17], ["Si", -4.76, 1.25, 17.53], ["Si", -9.55, 2.72, 4.36], ["Si", -3.52, 7.66, 15.18], ["Si", -7.03, 1.56, 4.53], ["Si", -11.79, -5.44, 8.66], ["Si", -10.81, -7.52, 6.48], ["Si", -10.7, -4.9, 6.48], ["Si", -9.54, -6.98, 8.67], ["Si", -9.54, -1.37, 8.76], ["Si", -8.37, -3.41, 6.54], ["Si", -8.46, -0.65, 6.72], ["Si", -7.14, -2.79, 8.6], ["Si", -1.38, -4.81, 6.5], ["Si", -11.96, 1.38, 13.0], ["Si", -0.15, -1.25, 8.87], ["Si", -9.45, 5.5, 13.24], ["Si", 2.42, 2.83, 8.7], ["Si", -8.33, 9.0, 10.71], ["Si", -13.11, -0.98, 15.19], ["Si", 0.04, -5.45, 12.99], ["Si", -10.67, 3.49, 15.26], ["Si", -9.36, 1.3, 17.51], ["Si", -8.3, 4.75, 15.24], ["Si", -7.11, 5.39, 17.34], ["Si", -5.79, 9.1, 15.23], ["Si", -10.6, -0.68, 19.28], ["Si", -14.42, -1.31, 8.86], ["Si", -8.24, 0.58, 19.56], ["Si", -11.94, -2.87, 8.72], ["Si", -12.04, 2.88, 8.67], ["Si", -10.74, 0.79, 6.44], ["Si", -10.77, 3.44, 6.46], ["Si", -9.84, 1.32, 8.55], ["Si", -9.58, 6.89, 8.45], ["Cl", -1.29, 0.8, 6.61], ["Cl", -3.45, -7.47, 10.79], ["Cl", -1.24, -3.25, 10.85], ["Cl", 1.13, -0.78, 15.26], ["Cl", -6.04, 3.62, 6.59], ["Cl", -9.69, -5.58, 12.94], ["Cl", -8.19, -4.78, 10.76], ["Cl", -4.81, -2.98, 13.05], ["Cl", -3.6, 0.94, 10.87], ["Cl", -7.23, -1.21, 4.3], ["Cl", -8.34, -9.07, 6.47], ["Cl", -8.6, 0.93, 10.95], ["Cl", -5.85, 0.85, 15.07], ["Cl", -3.39, 4.93, 15.2], ["Cl", -7.32, 2.6, 8.94], ["Cl", -13.24, 0.74, 10.94], ["Cl", -10.99, 4.86, 10.98], ["Cl", 1.11, -0.65, 6.54], ["Cl", -6.92, 9.5, 13.01], ["Cl", -10.72, 0.84, 15.15], ["Cl", -9.47, 6.94, 17.25], ["Cl", -8.12, 7.78, 14.96], ["Cl", -7.14, 11.29, 17.27], ["Cl", -9.47, 5.58, 4.27], ["Cl", -13.07, -0.94, 6.59], ["Ti", -1.21, -6.33, 10.86], ["Ti", -2.42, -8.31, 8.71], ["Ti", -1.24, 2.11, 10.88], ["Ti", -2.45, 0.02, 8.72], ["Ti", -3.57, -6.22, 15.14], ["Ti", 0.07, 4.13, 8.63], ["Ti", -1.18, -2.05, 15.24], ["Ti", -2.39, -4.15, 12.95], ["Ti", -3.58, -2.09, 2.16], ["Ti", 0.02, -0.02, 13.12], ["Ti", -6.04, -10.37, 6.44], ["Ti", 2.5, 4.17, 12.97], ["Ti", -3.54, -6.29, 6.52], ["Ti", -4.79, -8.29, 4.33], ["Ti", -1.2, -2.12, 6.5], ["Ti", -2.47, -4.17, 4.26], ["Ti", 1.19, 1.91, 6.53], ["Ti", -0.03, -0.03, 4.39], ["Ti", -3.61, 6.26, 10.72], ["Ti", -4.76, 4.17, 8.64], ["Ti", -5.95, -2.19, 15.09], ["Ti", -7.06, -4.12, 12.98], ["Ti", -3.61, 2.05, 15.27], ["Ti", -4.73, 0.11, 12.99], ["Ti", -1.23, 6.17, 15.15], ["Ti", -2.38, 4.19, 13.02], ["Ti", -8.41, -6.3, 6.46], ["Ti", -4.75, -4.19, 17.39], ["Ti", -6.04, -2.02, 6.41], ["Ti", -7.21, -4.21, 4.32], ["Ti", -3.42, 2.0, 6.47], ["Ti", -4.84, 0.0, 4.3], ["Ti", -5.99, -6.17, 10.78], ["Ti", -7.21, -8.36, 8.58], ["Ti", -3.59, -2.11, 10.9], ["Ti", -4.81, -4.22, 8.61], ["Ti", -10.76, -2.22, 15.22], ["Ti", -11.94, -4.28, 12.94], ["Ti", -8.34, 2.06, 15.19], ["Ti", -9.57, 0.04, 13.01], ["Ti", -5.98, 6.33, 15.18], ["Ti", -7.12, 4.09, 13.04], ["Ti", -8.32, -2.07, 19.5], ["Ti", -4.79, 8.25, 12.99], ["Ti", -10.78, -2.04, 6.59], ["Ti", -7.1, 0.03, 17.26], ["Ti", -8.37, 2.13, 6.58], ["Ti", -4.7, 4.14, 17.34], ["Ti", -6.01, 6.11, 6.55], ["Ti", -7.14, 4.17, 4.36], ["Ti", -8.33, -2.24, 10.86], ["Ti", -9.51, -4.17, 8.7], ["Ti", -5.79, 2.11, 10.85], ["Ti", -7.21, 0.1, 8.8], ["Ti", 1.05, -2.1, 10.93], ["Ti", -0.07, -4.1, 8.76], ["Ti", -8.23, 10.34, 15.23], ["Ti", -9.64, 8.21, 13.04], ["Ti", -10.64, 2.08, 19.55], ["Ti", -11.88, 0.04, 17.24], ["Ti", -13.19, 2.17, 6.43], ["Ti", -9.46, 4.01, 17.44], ["Ti", -10.79, 6.22, 6.3], ["Ti", -7.29, 8.14, 17.29], ["Ti", -13.14, -2.12, 10.89], ["Ti", -14.36, -4.21, 8.64], ["Ti", -10.74, 2.17, 10.86], ["Ti", -12.01, -0.05, 8.66], ["Ti", -8.47, 6.31, 10.86], ["Ti", -9.67, 4.11, 8.79]]}, "run_times": ["relaxations with the learned potential PET-MAD, and not DFT, 4 runs (210 atoms): 32 to 167 s each on 4 vCPUs (AMD EPYC, Intel Xeon).", "PBEsol relaxation, in VASP, 7 runs (210 atoms): 601 to 9,266 s each on 32 vCPUs (AMD EPYC, Intel Xeon).", "r²SCAN single point with optical matrix elements, in VASP, 6 runs (210 atoms): 2,737 to 3,897 s each on 32 vCPUs (AMD EPYC, Intel Xeon).", "PBEsol single point with optical matrix elements, in VASP, 6 runs (210 atoms): 1,251 to 2,832 s each on 32 vCPUs (AMD EPYC, Intel Xeon).", "LDA single point with optical matrix elements, in VASP, 6 runs (210 atoms): 875 to 2,479 s each on 32 vCPUs (AMD EPYC, Intel Xeon)."]}